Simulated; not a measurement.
{"formula": "V2RhPd", "space_group": "P4/mmm", "property": "electric field gradients and quadrupole couplings", "method": {"name": "r²SCAN", "program": "our DFT code", "known_error": "In our tests on 74 crystals, none a known magnet or with a U, 83 quadrupole couplings lay typically 10% from the measured ones, but small ones can be far off, and in four salts with nearly degenerate d orbitals Fe's Mössbauer splittings were mostly 1.6 to 3 times too large."}, "notes": ["The gradients are for atoms at rest. Vzz is the tensor's principal value of largest size. A coupling is the size of eQVzz/h, for the isotope's tabulated quadrupole moment Q (Stone, IAEA, INDC(NDS)-0833, 2021).", "The gradient at Pd is what is left of large parts that cancel. In our repeats of gradients over 0.3 × 10²¹ V/m² that passed our other checks, our DFT code's and VASP's sizes differed by over a quarter at 3 of 36 sites of Pd and 12 of 55 of Pt.", "The gradients are those of the magnetic state, whose order, uneven filling of the orbitals or slight distortion can give a site a gradient or an asymmetry that the structure's symmetry forbids. Where it makes a site's atoms differ, the largest is given. An NQR line leaves out the hyperfine field of that order, which would split it.", "The remaining notes are on the crystal's structure and ground state.", "r²SCAN can give a metal moments that are too large, or that the real one lacks, and can choose the wrong order."], "caution": "Some of these results are doubtful; see the notes after them.", "structure": {"cell": {"a": 2.714, "c": 7.518}, "sites": [["V", "2g", 0, 0, 0.2403], ["Rh", "1c", 0.5, 0.5, 0], ["Pd", "1d", 0.5, 0.5, 0.5]], "relaxed_in": "r²SCAN", "starting_structure": "a calculated one from the Alexandria database"}, "values": {"sites": {"V": {"Vzz_1e21_V_per_m2": 2.56, "asymmetry": 0.0, "Vzz_axis": "along c", "isotope": "51V", "quadrupole_coupling_size_MHz": 3.21, "highest_NQR_line_MHz": 0.689}, "Rh": {"Vzz_1e21_V_per_m2": 4.36, "asymmetry": 0.0}, "Pd": {"Vzz_1e21_V_per_m2": 1.94, "asymmetry": 0.0, "isotope": "105Pd", "quadrupole_coupling_size_MHz": 30.9, "highest_NQR_line_MHz": 9.27}}}, "ground_state": {"method": "r²SCAN", "program": "our DFT code", "energy_above_hull_meV_per_atom": 52, "magnetic_order": "antiferromagnetic"}, "notes_on_the_results": {"notes": ["By Löwdin's projections, V's d orbitals hold 3.86 electrons, and dxy + dx²−y² − (dxz + dyz)/2 − dz² is +0.29, with z along the axis of Vzz. These counts move charge from anions to cations, so they compare only between sites with like neighbours, and to about 0.03 electron. A positive imbalance makes Vzz more positive, but uneven p orbitals, which aren't counted, often outweigh it.", "At Rh and Pd, a coarser mesh of k-points may change the gradient by up to a quarter, or by 0.04 × 10²¹ V/m² where it is small."]}, "run_times": {"this_property": ["Our DFT code, r²SCAN single point with electric field gradients, 2 runs (8 atoms, spin-polarised): 20 s (1,690 k-points) and 34 s (3,584 k-points) on 16 vCPUs (AMD EPYC).", "Our DFT code, r²SCAN single point (8 atoms, 1,944 k-points, spin-polarised): 34 s on 16 vCPUs (AMD EPYC).", "Together these used 23 vCPU-minutes."]}}